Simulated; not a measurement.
{"formula": "SrMgSbI", "space_group": "R-3m", "property": "Mössbauer parameters", "of": {"nucleus": "121Sb"}, "method": {"name": "r²SCAN+rVV10", "program": "dft", "known_error": "In our tests its isomer shifts missed 16 measured ones by 0.5 mm/s on average, and its quadrupole couplings missed 83 measured ones of various elements, three of them Sb's, by 10% in the median."}, "notes": ["The parameters are for atoms at rest. Velocities are for the γ ray of 37.13 keV. The coupling is eQVzz, for the ground level's tabulated quadrupole moment Q of −543 mb (Stone, IAEA, INDC(NDS)-0833, 2021).", "The isomer shift is against InSb, from the density at the nucleus by a straight line that is fitted to the measured shifts of 16 sites. In our tests that line put InSb itself at +0.47 mm/s, and not at zero. How well it ranks similar crystals hasn't been tested.", "Spin–orbit coupling is left out, which can move the gradients at and beside Sb and I. In our tests it moved some heavy elements' by next to nothing, and Bi's in Bi₂Se₃ by over half.", "The remaining notes are on the crystal's structure and ground state.", "The gap in r²SCAN+rVV10 is typically 20 to 30% too narrow, by our tests.", "With spin–orbit coupling a gap in r²SCAN+rVV10 is usually too narrow, so it needn't be nearer the real one than the gap without."], "structure": {"cell": {"a": 4.714, "c": 44.465}, "sites": [["Sr", "6c", 0, 0, 0.0882], ["Mg", "6c", 0, 0, 0.3109], ["Sb", "6c", 0, 0, 0.376], ["I", "6c", 0, 0, 0.2044]], "relaxed_in": "r²SCAN+rVV10", "starting_structure": "a calculated one from the Alexandria database"}, "values": {"sites": {"Sb": {"isomer_shift_mm_per_s": 1.64, "quadrupole_coupling_mm_per_s": 0.27, "Vzz_1e21_V_per_m2": -0.61, "asymmetry": 0, "Vzz_axis": "along c (towards a neighbouring Mg)"}}}, "ground_state": {"method": "r²SCAN+rVV10", "program": "dft", "energy_above_hull_meV_per_atom": 8, "magnetic_order": "none"}, "notes_on_the_results": {"notes": ["By Löwdin's projections, Sb's valence shell holds 1.65 s and 4.69 p electrons, of which the p orbital along the axis of Vzz holds 1.57 electrons, and the two across it 1.56 each on average. These counts move charge from anions to cations, so they compare only between sites with like neighbours, and to about 0.03 electron. In our tests an imbalance of under 0.2 electron followed the gradient poorly. In a few test crystals an s electron was worth about −19 mm/s of shift, and a p electron +1."]}, "run_times": {"this_property": ["r²SCAN+rVV10 single point with electric field gradients (8 atoms, 128 k-points): 33 s on 4 vCPUs (Intel Xeon).", "r²SCAN+rVV10 single point (8 atoms, 128 k-points): 23 s on 4 vCPUs (Intel Xeon).", "Together these used 3.7 vCPU-minutes."]}}